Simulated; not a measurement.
{"formula": "TiRuIrAl", "space_group": "F-43m", "property": "band gap", "method": {"name": "HSE06, without phonons or spin–orbit coupling, but for the values that name the coupling", "program": "dft"}, "notes": ["HSE06's band edges were sought on its k-mesh, at points where the ground state's bands lie at or near their edges, and where its own levels pointed to a narrower gap. So a place that symmetry doesn't fix is usually taken from those bands, and is only rough.", "The change that spin–orbit coupling makes to the gap is from HSE06 made self-consistent with it.", "Coordinates of k are in the reciprocal axes of the conventional cell."], "structure": {"cell": {"a": 6.061}, "sites": [["Ti", "4a", 0, 0, 0], ["Ru", "4c", 0.25, 0.25, 0.25], ["Ir", "4d", 0.75, 0.75, 0.75], ["Al", "4b", 0.5, 0.5, 0.5]], "relaxed_in": "r²SCAN", "starting_structure": "a calculated one from the Open Quantum Materials Database"}, "values": {"band_gap_eV": 0.94, "gap_type": "indirect", "valence_top_at": "Γ", "conduction_bottom_at": "near k = (0.86, 0, 0)", "least_direct_gap_eV": 1.01, "least_direct_gap_at": "Γ", "band_gap_with_spin_orbit_eV": 0.89, "least_direct_gap_with_spin_orbit_eV": 0.97}, "ground_state": {"method": "r²SCAN", "program": "dft", "energy_above_hull_meV_per_atom": 0, "band_gap_eV": 0.34, "band_gap_with_spin_orbit_eV": 0.29, "magnetic_order": "none"}, "notes_on_the_results": {"on_the_method": {"known_error": "In our tests on 13 compounds of Ru, Rh or Os without moments, to which it gave under 2.3 eV, HSE06's gap was always wider than the measured one, by 0.35 eV on average."}}, "run_times": {"this_property": ["HSE06 single point with band energies, 2 runs (4 atoms): 7 s (4×4×4 k-mesh, bands at 2 k-points) and 13 s (7×7×7 k-mesh, bands at 1 k-point) on 16 vCPUs.", "HSE06+SOC single point with band energies (4 atoms, 4×4×4 k-mesh, bands at 2 k-points): 34 s on 16 vCPUs (Intel Xeon).", "Together these used 14 vCPU-minutes."]}}